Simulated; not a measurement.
{"formula": "Ni2ZrSb", "space_group": "P6_3/mmc", "property": "surface energy and work function", "of": {"face": "(1 0 -1 2)", "termination": "Ni, with NiZr at 0.88 Å beneath it as cut"}, "method": {"name": "r²SCAN on a slab", "program": "dft", "known_error": "In our r²SCAN tests, work functions were 0.2 eV too low on average and up to 0.7 (37 faces of 16 crystals), and five elements' mean surface energies within 21% of measurement; compounds' are untested."}, "notes": ["The slab has no spin, so any moment that Ni would take up at the face is left out.", "The surface stress is rough: in our test on one face of a metal, it went from 0.8 to 1.9 N/m with the mesh and the thickness.", "The cut parts a slightly buckled plane of atoms, and a face that ends in the whole plane can have very different values.", "The cut breaks 17.3 Ni–Zr (2.74 to 2.87 Å), 13.0 Ni–Ni (2.90 Å), 13.0 Ni–Sb (2.55 Å) and 13.0 Zr–Sb (3.19 Å) bonds per nm², for the two new faces together.", "The slab is bare and stoichiometric. A learned potential (PET-OMat) chose its cut and starting positions, from which r²SCAN relaxed it. A reconstruction may have been missed, and no other thickness was tried.", "The values leave out spin–orbit coupling."], "values": {"surface_energy_J_per_m2": 1.63, "work_function_eV": 3.92, "tensile_surface_stress_averaged_over_directions_N_per_m": 2.5, "outer_atoms_move_out_from_slab_middle_A": {"Ni": -0.39}}, "structure": {"cell": {"a": 4.195, "c": 8.294}, "sites": [["Ni", "4f", "1/3", "2/3", 0.596], ["Zr", "2c", "1/3", "2/3", 0.25], ["Sb", "2a", 0, 0, 0]], "relaxed_in": "r²SCAN", "starting_structure": "a calculated one from the Open Quantum Materials Database", "slab": {"atoms": 32, "thickness_A": 10.9, "surface_cell": {"a": 4.2, "b": 11.03, "gamma": 90.0}}}, "ground_state": {"method": "r²SCAN", "program": "dft", "energy_above_hull_meV_per_atom": 30, "magnetic_order": "none"}, "run_times": {"this_property": ["The learned potential PET-OMat, first guess at the structure, which DFT may not use (8 atoms): 10 s on 4 vCPUs (AMD EPYC).", "The learned potential PET-OMat, screening and relaxations of candidate slabs, 3 runs (at most 112 atoms): from 35 s (1 face) to 3.7 min (13 faces) on 16 vCPUs (AMD EPYC), summing to 5.0 min.", "r²SCAN relaxation in a fixed cell, 6 runs (cell with vacuum): from 14 s (16 atoms, 81 k-points, 5 steps) to 75 s (32 atoms, 36 k-points, 6 steps) on 16 vCPUs (AMD EPYC), summing to 4.8 min.", "r²SCAN single point, 7 runs: from 35 s (24 atoms, 91 k-points, cell with vacuum) to 73 s (32 atoms, 104 k-points, cell with vacuum) on 16 vCPUs (AMD EPYC), summing to 5.7 min.", "r²SCAN single point, 4 runs: from 14 s (8 atoms, 1,352 k-points) to 93 s (8 atoms, 1,560 k-points) on 4 vCPUs (AMD EPYC), summing to 3.3 min.", "Together these used 4.4 vCPU-hours.", "These runs were for 6 cuts of its faces together."]}}